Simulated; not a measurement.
{"formula": "Ta5WAs2", "space_group": "Immm", "property": "Bader charges", "method": {"name": "r²SCAN, with Bader's analysis of the density", "program": "our DFT code", "known_error": "In our tests on over 100 crystals, our DFT code's and VASP's mean charges of an element differed by 0.01 e in the median, and by about 0.3 e at most, in perchlorates, where our DFT code's match a calculation with all the electrons."}, "notes": ["Sites are numbered by element in the order of the structure's list, and are given only where an element's atoms differ by 0.05 e or more.", "A Bader charge is not an oxidation state: in a salt it's usually smaller, and in an alloy it also counts how the atoms share the space.", "Our own script averages the atoms' charges, and gives any maximum of the density on a bond between two like atoms of a non-metal or metalloid to those atoms.", "Electrons between the atoms, as in an electride, count as an atom's unless the density has a maximum there.", "The values leave out spin–orbit coupling."], "values": {"mean_charges_e": {"Ta": 0.71, "W": -0.82, "As": -1.35}, "charges_of_unlike_sites_e": {"Ta1": 0.4, "Ta2": 0.78}, "mean_basin_volumes_Å3": {"Ta": 16.0, "W": 20.6, "As": 20.4}}, "structure": {"cell": {"a": 3.315, "b": 6.607, "c": 12.9}, "sites": [["Ta", "2a", 0, 0, 0], ["Ta", "8l", 0, 0.2369, 0.376], ["W", "2d", 0.5, 0, 0.5], ["As", "4i", 0, 0, 0.212]], "relaxed_in": "r²SCAN", "starting_structure": "a calculated one from the Alexandria database"}, "ground_state": {"method": "r²SCAN", "program": "our DFT code", "energy_above_hull_meV_per_atom": 99, "magnetic_order": "none"}, "run_times": {"this_property": ["Our DFT code, r²SCAN single point with Bader charges (8 atoms, 648 k-points): 43 s on 4 vCPUs (Intel Xeon)."]}}